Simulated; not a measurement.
{"formula": "C34H35N3O2", "space_group": "P1", "property": "band gap", "method": {"name": "HSE06, without phonons or spin–orbit coupling, but for the values that name the coupling", "program": "dft", "known_error": ""}, "notes": ["Coordinates of k are in the reciprocal axes of the conventional cell."], "caution": "The crystal's structure or ground state is in some doubt; see the notes after the results.", "structure": {"cell": {"a": 6.176, "b": 7.564, "c": 14.281, "alpha": 101.45, "beta": 92.91, "gamma": 89.82}, "sites": [["C", "1a", 0, 0, 0], ["C", "1a", 0.0494, 0.0721, 0.7036], ["C", "1a", 0.1114, 0.1907, 0.7878], ["C", "1a", 0.1116, 0.7157, 0.8917], ["C", "1a", 0.1286, 0.8766, 0.5476], ["C", "1a", 0.1766, 0.7521, 0.3802], ["C", "1a", 0.2019, 0.9925, 0.6392], ["C", "1a", 0.2491, 0.861, 0.4658], ["C", "1a", 0.3302, 0.2286, 0.8102], ["C", "1a", 0.3418, 0.2637, 0.383], ["C", "1a", 0.38, 0.4505, 0.5466], ["C", "1a", 0.374, 0.4143, 0.0597], ["C", "1a", 0.4214, 0.0318, 0.6632], ["C", "1a", 0.4284, 0.1447, 0.3091], ["C", "1a", 0.4617, 0.323, 0.4705], ["C", "1a", 0.4839, 0.1479, 0.7482], ["C", "1a", 0.4585, 0.7027, 0.1688], ["C", "1a", 0.5048, 0.5089, 0.6294], ["C", "1a", 0.5692, 0.3918, 0.1222], ["C", "1a", 0.6407, 0.0763, 0.3188], ["C", "1a", 0.6756, 0.2549, 0.481], ["C", "1a", 0.6654, 0.7483, 0.2312], ["C", "1a", 0.7164, 0.442, 0.6395], ["C", "1a", 0.722, 0.8151, 0.8908], ["C", "1a", 0.7386, 0.9455, 0.2386], ["C", "1a", 0.759, 0.1308, 0.4041], ["C", "1a", 0.7999, 0.3181, 0.5669], ["C", "1a", 0.7878, 0.4801, 0.1156], ["C", "1a", 0.8085, 0.5469, 0.021], ["C", "1a", 0.8611, 0.6721, 0.4533], ["C", "1a", 0.9133, 0.5268, 0.2813], ["C", "1a", 0.933, 0.7807, 0.5392], ["C", "1a", 0.9307, 0.8084, 0.9523], ["C", "1a", 0.9831, 0.6544, 0.3725], ["H", "1a", 0.0512, 0.4432, 0.2554], ["H", "1a", 0.0666, 0.5769, 0.8593], ["H", "1a", 0.0364, 0.0756, 0.9452], ["H", "1a", 0.1426, 0.7888, 0.8349], ["H", "1a", 0.144, 0.9981, 0.0475], ["H", "1a", 0.1788, 0.3146, 0.3756], ["H", "1a", 0.218, 0.5027, 0.538], ["H", "1a", 0.261, 0.7158, 0.9359], ["H", "1a", 0.27, 0.7425, 0.3174], ["H", "1a", 0.2473, 0.3125, 0.0488], ["H", "1a", 0.3847, 0.3216, 0.8746], ["H", "1a", 0.3341, 0.0996, 0.2425], ["H", "1a", 0.3992, 0.9365, 0.4687], ["H", "1a", 0.3929, 0.4849, 0.0019], ["H", "1a", 0.4407, 0.607, 0.6872], ["H", "1a", 0.5426, 0.9717, 0.6144], ["H", "1a", 0.5722, 0.2757, 0.1564], ["H", "1a", 0.653, 0.1805, 0.7668], ["H", "1a", 0.5954, 0.8863, 0.9338], ["H", "1a", 0.6201, 0.7338, 0.3027], ["H", "1a", 0.6637, 0.68, 0.8582], ["H", "1a", 0.6991, 0.984, 0.1699], ["H", "1a", 0.7104, 0.5972, 0.4499], ["H", "1a", 0.7532, 0.8887, 0.8343], ["H", "1a", 0.8136, 0.4889, 0.7052], ["H", "1a", 0.7855, 0.4375, 0.2973], ["H", "1a", 0.8386, 0.7849, 0.6015], ["H", "1a", 0.9216, 0.0793, 0.4129], ["H", "1a", 0.8791, 0.0464, 0.6847], ["H", "1a", 0.9148, 0.9483, 0.2505], ["H", "1a", 0.9116, 0.3759, 0.1132], ["H", "1a", 0.9634, 0.2681, 0.5742], ["H", "1a", 0.8686, 0.0687, 0.041], ["H", "1a", 0.9638, 0.7639, 0.0959], ["H", "1a", 0.9894, 0.2558, 0.8349], ["O", "1a", 0.3466, 0.8135, 0.138], ["O", "1a", 0.7543, 0.4461, 0.9448], ["N", "1a", 0.4014, 0.5225, 0.1557], ["N", "1a", 0.8408, 0.6168, 0.2023], ["N", "1a", 0.8903, 0.7138, 0.0309]], "relaxed_in": "r²SCAN+rVV10", "starting_structure": "a measured one from the Crystallography Open Database"}, "values": {"band_gap_eV": 3.97, "gap_type": "direct", "valence_top_at": "zone-boundary point k = (0.5, −0.5, 0)", "conduction_bottom_at": "zone-boundary point k = (0.5, −0.5, 0)", "least_direct_gap_eV": 3.97, "band_gap_with_spin_orbit_eV": 3.97}, "ground_state": {"method": "r²SCAN+rVV10", "program": "dft", "energy_above_hull_meV_per_atom": 165, "band_gap_eV": 3.29, "magnetic_order": "none"}, "notes_on_the_results": {"notes": ["Spin–orbit coupling doesn't change the gap in r²SCAN on this structure, and so is taken not to change HSE06's.", "The remaining notes are on the crystal's structure and ground state.", "The crystal's relaxation moved far from the starting structure."]}, "run_times": {"this_property": ["HSE06 single point with band energies (74 atoms, 9 k-points, bands at 9 k-points): 72 s on 16 vCPUs (AMD EPYC).", "r²SCAN single point, 2 runs (74 atoms): 20 s (60 k-points) and 22 s (18 k-points) on 16 vCPUs.", "r²SCAN single point with band energies, 2 runs (74 atoms, 18 k-points): 36 s (bands at 68 k-points) and 53 s (bands at 72 k-points) on 16 vCPUs.", "r²SCAN+SOC single point with band energies (74 atoms, 18 k-points, with a search for the band edges over many further k-points): 9.4 min on 16 vCPUs (Intel Xeon).", "Together these used 3.4 vCPU-hours.", "Of these, the runs added for a study of the band edges with spin–orbit coupling (methods run: r²SCAN, r²SCAN+SOC) used 3.1 vCPU-hours.", "A calculation may also rest on runs that weren't added for it."]}}